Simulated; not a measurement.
{"step": "Ru(C6H6)(chd)* → Ru(cyclo[CH2CHCHCHCHCH])(C6H6)* + H*", "covered_by": "H*, 12 in the cell, or 7.5 a nm²", "abbreviations": {"chd": "1,3-cyclohexadiene, C6H8", "C6H6": "benzene, C6H6"}, "face": "Ru(0001)", "about": "Part of a network of reactions for the thermal atomic layer deposition of Ru on itself. The slab was cut from the crystal at rev-vdW-DF2's lattice (a = 2.711, c = 4.276 Å), and is 6.4 Å thick, with its lowest 50% of atoms held. In rev-vdW-DF2's tests of this slab with Cl, CO and an adatom, a finer k-mesh than the energies' moved an energy of adsorption by up to 0.01 eV (0.5%), a wider cell (where the site was the same) by 0.01 eV (0.6%), and more held layers by 0.07 eV (3.3%), where the percentages are of those energies' mean size.", "method": "Plane-wave PAW DFT in our DFT code. rev-vdW-DF2 made the structures and vibrations, from starts that learned potentials proposed, and r²SCAN+rVV10, optB88-vdW and RPBE are single points on those structures. optB88-vdW is close kin to rev-vdW-DF2, so their agreement shows little. RPBE has no dispersion, so it binds large fragments too weakly, to the slab and to each other. A star marks what is adsorbed. Energies are electronic, with no zero-point energy unless they say so. PET-MAD ran with D3 dispersion. The slab is Ru100, with its lowest 50 atoms held, in a cell of 1.59 nm² by 27.5 Å, with a dipole correction. Its k-mesh is 2×2 shifted for structures and 3×3 shifted for energies, which are extrapolated from a Gaussian smearing of 0.2 eV. Each energy had a search for lower electronic states. rev-vdW-DF2's also tested for a magnet, and the other methods have spin only where it found one. In a bond or a structure the slab's atoms are marked (s) and the layer's (l), and z is from the slab's highest atom under the layer alone. Atoms count as bonded within 1.22 times the sum of their covalent radii plus 0.1 Å, and hollows of different stacking aren't told apart. Wavenumbers are with the slab held still, so by the reduced mass the stretch of a bond to one of its atoms is too low, by up to about half where that atom is much the lighter. The layer is held still too, so the stretch of a heavy atom's bond to one of its light atoms can be several times too low. The layer's copies are spectators, and whatever the equation names is added to them. Every structure has that same count, which stay whole on the slab but are arranged anew, and its energy is taken against the layer alone, as its own search arranged it, which needn't be the lowest way. What is added can squeeze the spectators into the rest of a small cell, which can cost more than on a wide face at this coverage. Only a metal atom that is added, bare or in a complex, may bond to spectators, and not if one of its ligands is their like. Any other bond to one counts as another species, and so as another step. Whether such a layer would form, or last at a process's temperature, isn't tested here. Each reactant and product is at its lowest found, in a cell of its own with the whole layer. But Ru(C6H6)(chd)* was sought by landing the free molecule, so a lower form may lie behind a barrier. A path may pass through such a form, and the values still count from the given one.", "the_layer_alone_in_rev-vdW-DF2": {"copies_by_their_bonds": {"H to 3 Ru": 12}}, "search": "The learned potential PET-MAD began 18 scans and 40 guesses with the bonds half made, tried tops in 64 further arrangements of the spectators, and refined the lowest. DFT tried 3 of its lowest paths, and a lower one may exist. Moves between sites, of the spectators too, are taken to be faster than the step.", "known_errors": ["Against 15 barriers of small molecules on Ru, Rh, Ir and NiAl, derived from measurements (three are those of functionals that match molecular beams, one of them RPBE), the mean absolute error was 0.41 eV (46% of the mean size) in rev-vdW-DF2, 0.50 (55%) in r²SCAN+rVV10, 0.35 (39%) in optB88-vdW and 0.16 (18%) in RPBE. On average rev-vdW-DF2 put the 7 from the gas 0.56 eV (77%) too low, the 5 splittings on the surface 0.29 eV (31%) too low and the 3 recombinations 0.28 eV (22%) too high. In rev-vdW-DF2, 29 differences between them of over 0.2 eV (0.87 on average) were 58% off, and 86% had the right sign. So rev-vdW-DF2 missed our pass mark (0.2 eV and 25%, with differences under 50% off and 85% right in sign). RPBE met it. Trends between faces are barely tested. No measured case had a halogen, a precursor or a large ligand, or was on Mo or a silicide.", "In all 26 whole reactions that were checked against tabulated enthalpies (of metal halides, carbonyls and RuO₄), all four methods put the way from the gaseous precursor to the film too far uphill, by a mean 1.6 to 1.9 eV a molecule (47% to 57% of the mean size). Their spread doesn't show this error, and how it's shared among the steps is unknown.", "That check is of clean faces. Among spectators only two values were checked, water's binding among O on Ru and CO's barrier to burning among O on Rh (with 0.44 of a layer, against the measured 0.5), and the mean absolute error was 0.18 eV (20% of the mean size) in rev-vdW-DF2, 0.33 (37%) in r²SCAN+rVV10, 0.18 (21%) in optB88-vdW and 0.27 (30%) in RPBE. These are too few for a pass.", "A lower arrangement may exist. A fragment that is no step's reactant has seldom had such a start.", "Of 161 random states and tops on covered faces, a search twice as long from another seed found one lower by over 0.1 eV for 29 (18%), by 1.12 eV at most, and only a higher one for 25. It found one for 1 of the 2 that had none.", "In 14 random cases with no spin in the narrower cells, VASP's r²SCAN+rVV10 gave the saddles' heights over their two ends within 0.008 eV of this program's on average (1.0% of their mean size), and 0.04 eV at worst."], "outcome": "The top is a saddle that was converged on DFT's forces, with a negative curvature along its mode. DFT relaxations from its two sides gave the structures before and after it. Those could stop at 0.05 eV/Å, so either may be a shelf and no true minimum.", "top_above_the_reactants_eV": {"covered": {"rev-vdW-DF2": 1.24, "r²SCAN+rVV10": 1.36, "optB88-vdW": 1.13, "RPBE": 0.86, "range": "0.50 eV, 44% of their mean size (0.23 eV without RPBE)"}, "clean": {"r²SCAN+rVV10": 1.35, "optB88-vdW": 1.15, "RPBE": 0.96}}, "top_above_the_free_molecule_eV": {"covered": {"rev-vdW-DF2": -0.37, "r²SCAN+rVV10": -0.63, "optB88-vdW": -0.4, "RPBE": 1.25, "range": "1.88 eV, 284% of their mean size (0.26 eV without RPBE)", "signs": "differ, but only by RPBE's"}, "clean": {"r²SCAN+rVV10": -0.8, "RPBE": 1.16}}, "rise_of_the_top_from_the_clean_face_eV": {"r²SCAN+rVV10": 0.17, "optB88-vdW": 0.1, "RPBE": 0.1, "signs": "agree"}, "rates": {"about": "By transition-state theory, at kT/h over the highest in free energy of the top and the two sides, with no tunnelling, diffusion or count of equivalent paths. Where two fragments meet, a constant is per site, and is to be multiplied by both coverages. The adsorbate's atoms vibrate harmonically on a rigid slab, with imaginary modes and those under 50 cm⁻¹ raised to that, which understates the entropy of what is loosely bound. They leave out the layer's own vibrations and the entropy of its arrangements. The products apart have no energy here, so no rise to them is counted.", "°C": [200, 300, 400], "forward": {"rev-vdW-DF2_zero_point_change_to_the_top_eV": -0.15, "rev-vdW-DF2_prefactor_over_the_top_at_300_°C_per_s": "4.4e+12", "log10_rate_constant_per_s": {"rev-vdW-DF2": [1.1, 3.1, 4.6], "r²SCAN+rVV10": [-0.2, 2.0, 3.7], "optB88-vdW": [2.2, 4.0, 5.4], "RPBE": [5.1, 6.5, 7.4], "range": [5.3, 4.5, 3.7], "range_without_RPBE": [2.4, 2.0, 1.7]}}, "from_the_gas": {"about": "Of an ideal gas that is trapped at every collision, and then either leaves or takes this step, on 15 sites a nm². It assumes a free way to where the path begins, which may be a ready hole in the layer, so the real chance may be orders of magnitude lower.", "collisions_per_site_and_s_at_10_Pa": [5000.0, 4600.0, 4200.0], "log10_chance_per_collision_if_the_way_in_is_free": {"rev-vdW-DF2": [-0.2, -0.7, -1.2], "r²SCAN+rVV10": [0.0, 0.0, -0.1], "optB88-vdW": [-0.1, -0.5, -1.0], "RPBE": [-17.1, -14.9, -13.4], "range": [17.1, 14.9, 13.3], "range_without_RPBE": [0.2, 0.7, 1.1]}}}, "in_rev-vdW-DF2": {"apart": {"Ru(C6H6)(chd)*": "C to 1 Ru (×4)", "H*": "H to 3 Ru"}, "along_the_path": {"before": {"eV_against_the_top_on_the_structures_mesh": -0.48, "parting_C8–H10_Å": 1.15, "bonded": "H to 1 Ru"}, "top": {"eV_against_the_top_on_the_structures_mesh": 0.0, "parting_C8–H10_Å": 1.6, "bonded": "C to 1 Ru; H to 1 Ru"}, "after": {"eV_against_the_top_on_the_structures_mesh": -0.41, "parting_C8–H10_Å": 2.53, "bonded": "C to 1 Ru; H to 3 Ru"}}, "at_the_top": {"bonds_to_the_slab_Å": {"C8–Ru(s)": [2.28], "H10–Ru(s)": [1.7]}, "own_bonds_Å": {"Ru1–C2": 2.14, "Ru1–C4": 2.13, "C2–C4": 1.43, "Ru1–C6": 2.17, "C4–C6": 1.44, "C6–C8": 1.51, "C8–C11": 1.51, "Ru1–C14": 2.17, "C2–C14": 1.44, "C11–C14": 1.51, "Ru1–C16": 2.25, "Ru1–C18": 2.23, "C16–C18": 1.42, "Ru1–C20": 2.24, "C18–C20": 1.42, "Ru1–C22": 2.23, "C20–C22": 1.42, "Ru1–C24": 2.24, "C22–C24": 1.42, "Ru1–C26": 2.21, "C16–C26": 1.42, "C24–C26": 1.42}, "bader_charge_e": -0.01, "bader_charges_e": {"Ru1": 0.64, "C2": -0.1, "C4": -0.11, "C6": -0.11, "C8": -0.14, "C11": 0.04, "C14": -0.11, "C16": -0.07, "C18": -0.08, "C20": -0.09, "C22": -0.07, "C24": -0.08, "C26": -0.07}, "work_function_eV": {"the_layer_alone": 5.31, "with_it": 4.2}, "wavenumbers_cm-1": "826i 27 39 46 61 64 108 126 145 160 240 294 337 351 367 376 384 421 423 455 517 543 567 598 602 620 630 772 777 811 825 842 854 857 880 894 903 912 918 935 965 970 988 991 994 1002 1009 1048 1085 1105 1121 1129 1130 1162 1201 1229 1289 1311 1337 1354 1374 1393 1410 1420 1422 1480 1487 1664 2658 2748 2833 2992 3031 3038 3046 3066 3079 3081 3086 3095 3099", "to_the_nearest_spectators_Å": ["H12–H(l) 2.35", "H9–H(l) 2.45", "H19–H(l) 2.51"], "structure_Å": "Ru1 0.00 0.00 4.47; C2 0.30 1.99 5.18; H3 0.21 2.24 6.24; C4 1.52 1.48 4.63; H5 2.41 1.33 5.23; C6 1.42 1.10 3.24; H7 2.28 0.56 2.82; C8 0.73 2.06 2.31; H9 1.39 2.94 2.13; H10 0.35 0.86 1.31; C11 -0.62 2.49 2.85; H12 -1.45 2.06 2.23; H13 -0.74 3.59 2.76; C14 -0.81 2.00 4.27; H15 -1.80 2.19 4.69; C16 0.83 -2.03 4.98; H17 1.88 -2.31 5.06; C18 0.18 -2.10 3.72; H19 0.74 -2.43 2.84; C20 -1.17 -1.69 3.58; H21 -1.66 -1.74 2.60; C22 -1.87 -1.19 4.71; H23 -2.89 -0.83 4.59; C24 -1.23 -1.11 5.97; H25 -1.76 -0.70 6.83; C26 0.14 -1.49 6.10; H27 0.64 -1.39 7.06; Ru(s) 0.81 1.88 0.03; H(l) -3.24 1.10 1.04; H(l) 3.54 3.44 1.05; H(l) -0.56 -3.58 1.03"}}, "notes": ["In RPBE the reactant lies above the free molecule at this structure, so barriers and rates from that state mean little there."], "doubts": ["The barrier to getting through the layer from the gas has no estimate here, and may be what limits this step."], "run_times": ["a search for a fragment's layers with the learned potential PET-MAD (138 atoms): 2,236 s on 16 vCPUs (AMD EPYC).", "anneals by molecular dynamics, and relaxations with a learned potential, and not DFT (112 atoms): 96 s on one shared H100.", "relaxations with a learned potential, and not DFT (112 atoms): 1 s on one shared H100.", "rev-vdW-DF2 relaxation of a slab in our DFT code, 4 runs (112 atoms): 59 to 76 s each on 16 vCPUs (AMD EPYC).", "rev-vdW-DF2 single point on a slab in our DFT code, with a search for lower electronic states, 4 runs (112 to 139 atoms): 43 to 1,234 s each on 16 vCPUs (AMD EPYC).", "a search for a fragment's poses with the learned potential PET-MAD (127 atoms): 364 s on 16 vCPUs (AMD EPYC).", "a search for a step's saddles with the learned potential PET-MAD, 2 runs (127 to 139 atoms): 2,531 to 3,641 s each on 16 vCPUs (AMD EPYC).", "a search for a fragment's poses among spectators with the learned potential PET-MAD (139 atoms): 275 s on 16 vCPUs (AMD EPYC).", "rev-vdW-DF2 search for a saddle and its ends in our DFT code, with the learned potential PET-MAD choosing the steps (139 atoms): 2,946 s on 16 vCPUs (AMD EPYC).", "r²SCAN+rVV10 single point on a slab in our DFT code, with a search for lower electronic states, 2 runs (112 to 139 atoms): 320 to 550 s each on 16 vCPUs (AMD EPYC).", "optB88-vdW single point on a slab in our DFT code, with a search for lower electronic states, 2 runs (112 to 139 atoms): 93 to 168 s each on 16 vCPUs (AMD EPYC).", "RPBE single point on a slab in our DFT code, with a search for lower electronic states, 2 runs (112 to 139 atoms): 63 to 127 s each on 16 vCPUs (AMD EPYC).", "rev-vdW-DF2 force constants of an adsorbate by finite differences in our DFT code, 5 runs (139 atoms): 1,610 to 1,813 s each on 16 vCPUs (AMD EPYC, Intel Xeon)."]}